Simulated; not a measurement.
{"formula": "BaNbRhAs2", "space_group": "I-4m2", "property": "surface energy and work function", "of": {"face": "(1 0 3)", "terminations": ["half a plane of Rh, with Nb at 1.52 Å beneath it as cut", "half a plane of Rh, with As at 0.50 Å beneath it as cut"]}, "method": {"name": "r²SCAN on a slab", "program": "dft", "known_error": "In our r²SCAN tests, work functions were 0.2 eV too low on average and up to 0.7 (37 faces of 16 crystals), and five elements' mean surface energies within 21% of measurement; compounds' are untested."}, "notes": ["The surface stress is rough: in our test on one face of a metal, it went from 0.8 to 1.9 N/m with the mesh and the thickness.", "The cut leaves half of one plane on each side, and a face that ends in a whole plane can have very different values.", "The cut breaks 10.6 Ba–As (3.45 Å), 5.3 Nb–Rh (2.90 Å), 5.3 Rh–As (2.55 Å) and 2.7 Nb–As (2.55 Å) bonds per nm², for the two new faces together.", "The slab's two sides differ, so its energy and stress are their means, and any pair of numbers is in the order of the terminations.", "The slab is bare and stoichiometric. A learned potential (PET-OMat) chose its cut and starting positions, from which r²SCAN relaxed it, with its middle held. A reconstruction may have been missed, and no other thickness was tried."], "caution": "Some of these results are doubtful; see the notes after them.", "values": {"mean_surface_energy_J_per_m2": 0.97, "work_function_eV": [3.5, 3.65], "mean_tensile_surface_stress_averaged_over_directions_N_per_m": 0.4, "outer_atoms_move_out_from_slab_middle_A": [{"Rh": -0.24}, {"Rh": -0.45}]}, "structure": {"cell": {"a": 4.099, "c": 13.585}, "sites": [["Ba", "2a", 0, 0, 0], ["Nb", "2c", 0, 0.5, 0.25], ["Rh", "2d", 0, 0.5, 0.75], ["As", "4e", 0, 0, 0.3618]], "relaxed_in": "r²SCAN", "starting_structure": "a calculated one from the Alexandria database", "slab": {"atoms": 50, "thickness_A": 15.2, "surface_cell": {"a": 8.2, "b": 9.39, "gamma": 102.6}}}, "ground_state": {"method": "r²SCAN", "program": "dft", "energy_above_hull_meV_per_atom": 25, "magnetic_order": "none"}, "notes_on_the_results": {"notes": ["Those differ slightly, which adds to the error of any difference between the runs, and can by itself fail a check.", "Another cut of this face gives 0.94 J/m², as the mean of its two sides."]}, "run_times": {"this_property": ["The learned potential PET-OMat, first guess at the structure, which DFT may not use (5 atoms): 11 s on 4 vCPUs (AMD EPYC).", "The learned potential PET-OMat, screening and relaxations of candidate slabs, 3 runs (at most 112 atoms): from 41 s (1 face) to 1.9 min (12 faces) on 16 vCPUs (AMD EPYC), summing to 3.4 min.", "r²SCAN relaxation in a fixed cell, 5 runs (cell with vacuum): from 12 s (20 atoms, 49 k-points, 4 steps) to 3.0 min (50 atoms, 20 k-points, 11 steps) on 16 vCPUs, summing to 7.9 min.", "r²SCAN single point (20 atoms, 100 k-points, cell with vacuum): 63 s on 16 vCPUs (Intel Xeon).", "r²SCAN single point, 6 runs: from 12 s (10 atoms, 10×10×10 k-mesh) to 1.8 min (20 atoms, 112 k-points, cell with vacuum) on 16 vCPUs, summing to 6.5 min.", "r²SCAN single point, 2 runs (5 atoms): 2.1 min (1,848 k-points) and 2.4 min (1,904 k-points) on 4 vCPUs (Intel Xeon).", "Together these used 5.3 vCPU-hours.", "These runs were for 5 cuts of its faces together."]}}